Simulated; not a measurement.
{"formula": "BaPd2Sn", "space_group": "Pmmn", "property": "orbital make-up of the electronic states", "method": {"name": "r²SCAN, with Löwdin's projections of the states", "program": "our DFT code", "known_error": "In our tests on 61 crystals, our DFT code and VASP agreed within 0.05 eV on a centre and 1 point on a share nine times in ten, but another choice of orbitals often changes a share by 10 to 60% of itself, and typically moves a centre by 0.1 eV, or by 0.3 for an early metal's d and 0.7 for a metal's p."}, "notes": ["Our DFT code projects the states on free atoms' orbitals, made orthogonal by Löwdin's method, and our own script averages over energy, so counts and shares are approximate.", "A shell's centre is the mean energy of the middle 80% of its filled states, over all its element's atoms, and its marks are the means around their 10% and 90% points. Its count includes its share of the bonds, so a formally empty shell has one too.", "Energies are from the Fermi level, and states are counted down to −12 eV, or −17 for Ba 5p, Sn 5s and Sn 5p. A shell may have gaps between its marks, so its centre is a mean and needn't be a level. Weight in a distant band can pull a mark far out, and the centre too.", "Densities of states are of both spins, and are converged to about 5%, except beside narrow peaks and in dips. Those at the Fermi level are averaged over about 0.1 eV, so beside a steep edge they take in its tail.", "The rest of the states lies in shells that aren't named, such as most elements' outer s, or in no orbital, as between the atoms. Most metals' empty p shells aren't projected on, so their neighbours' counts and shares take in part of that weight.", "The empty d shell of Ba is projected on for the shares, and not for the counts.", "The d shell of Ba is wide enough to take in part of the neighbours' states, so its weight at the Fermi level can be too high.", "These states are calculated without spin–orbit coupling, which would split Ba 5p and Sn 5p."], "values": {"filled_shells": {"Ba 5p": {"electrons_per_atom": 6.0, "centre_eV": -14.04, "lower_mark_eV": -14.2, "upper_mark_eV": -13.8}, "Pd 4d": {"electrons_per_atom": 9.5, "centre_eV": -3.05, "lower_mark_eV": -4.4, "upper_mark_eV": -1.9}, "Sn 5s": {"electrons_per_atom": 1.5, "centre_eV": -7.78, "lower_mark_eV": -8.7, "upper_mark_eV": -2.6}, "Sn 5p": {"electrons_per_atom": 3.1, "centre_eV": -2.75, "lower_mark_eV": -4.9, "upper_mark_eV": -0.5}}, "states_at_the_fermi_level_per_eV_per_atom": 0.63, "mean_states_per_eV_per_atom_in_ranges_from_the_fermi_level": {"−1.5 to 0 eV": 0.41, "−0.3 to 0 eV": 0.35, "0 to 0.3 eV": 0.63, "0 to 1.5 eV": 0.56}, "shares_at_the_fermi_level_percent": {"Sn 5p": 36, "Pd 4d": 29, "Ba 5d": 21, "Sn 5s": 2, "the rest": 12}, "states_at_the_fermi_level_per_eV_per_atom_of_its_element": {"Ba 5d": 0.53, "Pd 4d": 0.36, "Sn 5s": 0.051, "Sn 5p": 0.89}}, "structure": {"origin_choice": 2, "cell": {"a": 4.673, "b": 7.26, "c": 6.122}, "sites": [["Ba", "2a", 0.25, 0.25, 0.1408], ["Pd", "4e", 0.25, 0.057, 0.616], ["Sn", "2b", 0.25, 0.75, 0.3644]], "relaxed_in": "r²SCAN", "starting_structure": "a calculated one from the Alexandria database"}, "ground_state": {"method": "r²SCAN", "program": "our DFT code", "energy_above_hull_meV_per_atom": 0, "magnetic_order": "none"}, "notes_on_the_results": {"notes": ["Within 1.5 eV of the Fermi level the density of states, per eV and atom and averaged over about 0.1 eV, is highest (0.72) at +0.05 eV. Within 1.5 eV of the Fermi level it is lowest (0.26) at −0.25 eV."]}, "run_times": {"this_property": ["Our DFT code, r²SCAN single point with density of states, 2 runs (8 atoms, 240 k-points, 1,386-point k-mesh for the density of states): 27 to 30 s each on 16 vCPUs (AMD EPYC).", "Of these, the runs added for the analysis of the shells (methods run: r²SCAN) used 7.2 vCPU-minutes.", "Of these, the runs added for the analysis of the Fermi level (methods run: r²SCAN) used 8.0 vCPU-minutes.", "A calculation may also rest on runs that weren't added for it."]}}